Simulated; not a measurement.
{"formula": "Mg2In6Ga", "space_group": "C2/m", "property": "relaxed structure and formation energy", "method": {"name": "r²SCAN", "program": "dft", "known_error": "On alloys and other crystals with few anions or none in our tests, it missed measured formation enthalpies by 0.05 eV per atom and volumes by 1.5% on average. Its competing phases and elements may have used any of our builds. Put on one zero, their energies agreed within 0.13 meV per atom in nine of ten, but about one magnetic run in fifty ended in another state."}, "notes": ["A learned potential took the relaxation's first steps, and DFT finished it. No distortion of lower symmetry was looked for, except any that an order of spins or orbitals brings, so the crystal may be unstable against one.", "The hull is built from a list of measured and predicted phases of these elements, in the same method. Most of those were relaxed by a learned potential and then loosely by DFT, which in a few left the potential's cell as it was.", "The states at the Fermi level are averaged over about 0.1 eV.", "A label such as In1 counts that element's sites, in the structure's order.", "The formation energy is relative to hcp Mg, tetragonal In and α-Ga.", "Our list of phases has no other structure of this formula, so none was compared."], "structure": {"cell": {"a": 10.267, "b": 4.473, "c": 9.795, "beta": 108.78}, "sites": [["Mg", "4i", 0.3486, 0, 0.7906], ["In", "4i", 0.0095, 0, 0.6765], ["In", "4i", 0.3256, 0, 0.107], ["In", "4i", 0.3276, 0, 0.4436], ["Ga", "2a", 0, 0, 0]], "relaxed_in": "r²SCAN", "before_relaxation": {"source": "a calculated one from the Alexandria database", "space_group": "C2/m", "cell": {"a": 10.417, "b": 4.572, "c": 9.939, "beta": 111.03}, "sites": [["Mg", "4i", 0.349, 0, 0.7922], ["In", "4i", 0.0103, 0, 0.6741], ["In", "4i", 0.3262, 0, 0.1069], ["In", "4i", 0.3257, 0, 0.4419], ["Ga", "2a", 0, 0, 0]]}}, "values": {"formation_energy_eV_per_atom": -0.037, "energy_above_hull_meV_per_atom": 54, "cohesive_energy_eV_per_atom": 2.33, "band_gap_eV": 0.0, "states_at_fermi_level_per_eV_per_atom": 0.38, "unenhanced_sommerfeld_coefficient_mJ_per_K2_per_mol_of_atoms": 0.89, "density_g_per_cm3": 6.3, "volume_Å3_per_atom": 23.66, "magnetic_order": "none", "dimensions_of_bonding": 3, "is_polar": false, "nearest_neighbours_Å": {"Mg–Ga": 3.09, "In–In": 3.12}, "neighbours": {"Mg": "2 Ga at 3.09 Å and 10 In at 3.17 to 3.34 Å [cuboctahedron]", "In1": "8 In at 3.17 to 3.40 Å, 3 Mg (2 at 3.19 and 1 at 3.30 Å) and 1 Ga at 3.20 Å [cuboctahedron]", "In2": "5 In (2 at 3.12, 2 at 3.17 and 1 at 3.29 Å), 3 Ga (1 at 3.16 and 2 at 3.24 Å) and 4 Mg (1 at 3.17, 1 at 3.18 and 2 at 3.22 Å) [cuboctahedron]", "In3": "9 In at 3.15 to 3.35 Å and 3 Mg (2 at 3.30 and 1 at 3.34 Å) [cuboctahedron]", "Ga": "4 Mg at 3.09 Å and 8 In (2 at 3.16, 2 at 3.20 and 4 at 3.24 Å) [cuboctahedron]"}, "lowest_mixture_of_other_formulas": [{"formula": "Mg2In5", "space_group": "P4/mbm", "share_of_atoms": 0.389, "formation_energy_eV_per_atom": -0.096, "structure_is_by_analogy": true}, {"formula": "MgInGa", "space_group": "F-43m", "share_of_atoms": 0.333, "formation_energy_eV_per_atom": -0.144, "structure_is_from": "Alexandria"}, {"formula": "In", "space_group": "Cmce", "share_of_atoms": 0.278, "formation_energy_eV_per_atom": -0.019, "lies_below_the_elements_reference": true, "structure_is_by_analogy": true}], "energy_above_that_mixture_meV_per_atom": 54}, "notes_on_the_results": {"notes": ["The relaxed crystal is itself among the listed phases, one from Alexandria.", "No moments survive from a start with parallel spins."]}, "run_times": {"relaxation_and_ground_state": ["The learned potential PET-MAD, first guess at the structure, which DFT may not use (9 atoms): 16 s on 4 vCPUs (AMD EPYC).", "r²SCAN single point, 3 runs (9 atoms): from 10 s (144 k-points, light settings) to 17 s (144 k-points, spin-polarised, light settings) on 4 vCPUs (AMD EPYC), summing to 41 s.", "r²SCAN single point (9 atoms, 480 k-points): 11 s on 16 vCPUs (AMD EPYC).", "r²SCAN relaxation, 2 runs (9 atoms): 17 s (200 k-points, 9 steps) and 33 s (480 k-points, 10 steps) on 16 vCPUs (AMD EPYC).", "r²SCAN single point with band energies (9 atoms, 240 k-points, bands at 283 k-points): 14 s on 16 vCPUs (AMD EPYC).", "Together these used 24 vCPU-minutes."]}}